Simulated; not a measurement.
{"title": "Dissociative adsorption, on bare Re(0001): N₂H₄ dissociates at a bond to H", "sort": "dissociative adsorption", "process": "Steps of this sort occur in chemical vapour and atomic layer deposition. These molecules and this surface are one of many combinations that were calculated for comparison, and need not be a working process.", "equation": "N₂H₄ → NHNH₂* + H*", "notation": "A star marks what is bound to the surface.", "surface": "bare Re(0001)", "molecules": ["N₂H₄, hydrazine"], "series": [{"series": "on several surfaces: N₂H₄ dissociates at a bond to H", "what_changes": "the surface", "here": "bare Re(0001)"}, {"series": "on bare Re(0001): HY dissociates at a bond to H", "what_changes": "the molecule HY", "here": "N₂H₄"}], "method": {"slab": "The slab was cut from the bulk crystal, with 4 atomic layers. The lowest 2 are held at the bulk's places. The cell has r²SCAN+rVV10's own lattice constants. For this record DFT relaxed all but the 32 held atoms of the slab's 64 (Re₆₄), in a periodic cell of 11.01 by 11.01 Å at 120° (1.05 nm²) that is 22.5 Å high.", "dft": "Plane-wave PAW DFT in our DFT code, with a cutoff of 510 eV (around which the plane waves fade out), a 3×3 mesh of k-points centred on Γ, Gaussian smearing of 0.2 eV and a dipole correction. Each gas is one molecule in a box, at the same cutoff. Structures were converged on r²SCAN+rVV10's own forces, to 0.03 eV/Å unless a doubt says otherwise, by our optimiser, in which a learned potential only chooses the next point. Each energy is then a single point with a search for lower electronic states, magnetic ones included. The values in rev-vdW-DF2 and RPBE are such single points on r²SCAN+rVV10's structures, and not those methods' own minima or saddles. RPBE has no dispersion term, so can put a state that dispersion binds, as it does a large adsorbed molecule, far too high.", "search": "Paths were searched with the potential PET-MAD (PET-MAD-S 1.6, learned from r²SCAN without spin), with D3(BJ) added. From 2 choices of reacting atoms it relaxed 218 poses with the bonds half made, tried to climb from 31 of them to saddles, and drove the bonds from 20 other starts, and found 49 paths, repeats included. The choices were of these sorts: over one Re atom; with the molecule's H brought to a Re atom bonded to nine Re, and its N to a Re atom bonded to nine Re. A second learned potential made 162 further searches for saddles and relaxed 200 poses of the adsorbed gas. 5 of the lowest paths were then tried in DFT. The record gives one that runs downhill from the gas if there is one, and otherwise the lowest, preferring those without side reactions. Each saddle has a negative curvature in DFT, and was followed down on both sides. A lower path, or another reaction altogether, may exist. Any barrier between the gas and the path's start wasn't searched for in DFT.", "zero_point_terms": "They are harmonic, from the vibrations of 8 atoms at and around the reacting bonds, with all the others held. Each is for r²SCAN+rVV10's own states, and needn't suit a method whose value is between others.", "warnings": "The optimiser's points go through the program's interface for dynamics, which can warn of a trajectory's energy whenever the search jumps to an unrelated structure. A real change of electronic state at a given structure shows against its single point, and is then listed as a doubt."}, "known_errors": ["This sort of step missed our check against measurements. Against 10 barriers from the gas to the dissociation of H₂, CH₄ and NH₃ on elemental metals, derived from experiments, r²SCAN+rVV10 was off by 0.34 eV on average (55% of their mean size), and too low in 9. Of 24 differences over 0.3 eV between those cases, r²SCAN+rVV10 had the right sign in 24, and was off by 0.26 eV (35%) on average. Most of the references are for a rigid face, where ours relaxes. That of H₂ on Ru is on the way in from the gas, where ours is a later saddle. No precursor was checked.", "In 97 random steps of this kind, searched with one potential, a second search with twice the tries found a path more than 0.1 eV lower, or one with no barrier, in 16, where barriers averaged 0.9 eV. Three slower ones hadn't ended, and neither search can find a mechanism that wasn't among its routes.", "On our structures, mostly of non-metals, VASP's single points repeated 133 of r²SCAN+rVV10's barriers to 0.008 eV on average (1% of their mean size), and 159 reaction energies to 0.012 eV (1%). A finer k-mesh moved such values by under 0.01 eV on average (under 1%), and by 0.17 eV at most.", "Energies are electronic ones, extrapolated to no smearing, with no zero-point, thermal or entropy terms and no spin–orbit coupling. They hold for this slab and coverage, and the slab's size wasn't varied for this case."], "reacting_bonds": {"site_and_mechanism": "with the molecule's H brought to a Re atom bonded to nine Re, and its N to a Re atom bonded to nine Re", "bonds_to_break": ["H67–N65"], "pairs_that_the_search_drew_together": ["H67–Re53", "N65–Re49"]}, "outcome": "One saddle was found on the path.", "values": [{"quantity": "barrier", "definition": "The energy of the saddle less that of the path's start.", "eV": {"r²SCAN+rVV10": 0.85, "rev-vdW-DF2": 0.82, "RPBE": 0.86}, "agreement": "The slab's 2 methods with dispersion span 0.03 eV, or 4% of r²SCAN+rVV10's value.", "zero_point_term_to_add_eV": {"r²SCAN+rVV10": -0.24}}, {"quantity": "saddle's energy from the gas", "definition": "The energy of the saddle less that of the reactants apart. It's negative where the saddle lies below the gas's level.", "eV": {"r²SCAN+rVV10": -0.89, "rev-vdW-DF2": -0.73, "RPBE": 0.16}, "agreement": "The slab's 2 methods with dispersion agree on the sign, and span 0.16 eV, or 18% of r²SCAN+rVV10's value. RPBE, without dispersion, has the opposite sign to r²SCAN+rVV10.", "zero_point_term_to_add_eV": {"r²SCAN+rVV10": -0.16}}, {"quantity": "reverse barrier", "definition": "The energy of the saddle less that of the path's end.", "eV": {"r²SCAN+rVV10": 2.05, "rev-vdW-DF2": 1.87, "RPBE": 1.76}, "agreement": "The slab's 2 methods with dispersion span 0.18 eV, or 9% of r²SCAN+rVV10's value.", "zero_point_term_to_add_eV": {"r²SCAN+rVV10": -0.11}}, {"quantity": "adsorption energy", "definition": "The energy of the path's start less that of the reactants apart. It's negative where the gas binds, before it reacts. Only places near the reacting sites were searched.", "eV": {"r²SCAN+rVV10": -1.74, "rev-vdW-DF2": -1.55, "RPBE": -0.7}, "agreement": "The slab's 2 methods with dispersion agree on the sign, and span 0.19 eV, or 11% of r²SCAN+rVV10's value. RPBE, without dispersion, has the same sign as r²SCAN+rVV10.", "zero_point_term_to_add_eV": {"r²SCAN+rVV10": 0.08}}, {"quantity": "reaction energy", "definition": "The energy of the path's end less that of the reactants apart. It's negative where the step releases energy. The product is the minimum in which this path ends, and may not be the lowest.", "eV": {"r²SCAN+rVV10": -2.94, "rev-vdW-DF2": -2.6, "RPBE": -1.6}, "agreement": "The slab's 2 methods with dispersion agree on the sign, and span 0.34 eV, or 12% of r²SCAN+rVV10's value. RPBE, without dispersion, has the same sign as r²SCAN+rVV10.", "zero_point_term_to_add_eV": {"r²SCAN+rVV10": -0.05}}], "rate_constants": {"about": "log₁₀ of rates in s⁻¹ over one saddle at one site, by harmonic transition-state theory. Each takes its method's energies, and r²SCAN+rVV10's quantum vibrations of the atoms that the zero-point terms cover, with those under 50 cm⁻¹ raised to that. The spread is that of the methods with dispersion. It isn't the whole error, since tunnelling, other paths, anharmonic motion and the other atoms' entropy are left out. None is given where a barrier is too low for the theory, or from a molecule that the method binds by under 3kT. They haven't been checked against measurements, and aren't rates of growth or etching.", "tables": [{"of": "From the path's start over the saddle. The molecule can desorb instead, so this doesn't rank gases by how readily they react.", "rates": [{"celsius": 100, "log10_per_second": {"r²SCAN+rVV10": 4.5, "rev-vdW-DF2": 5.0, "RPBE": 4.4}, "spread_in_decades": 0.5}, {"celsius": 200, "log10_per_second": {"r²SCAN+rVV10": 6.3, "rev-vdW-DF2": 6.7, "RPBE": 6.3}, "spread_in_decades": 0.4}, {"celsius": 300, "log10_per_second": {"r²SCAN+rVV10": 7.6, "rev-vdW-DF2": 7.9, "RPBE": 7.5}, "spread_in_decades": 0.3}, {"celsius": 400, "log10_per_second": {"r²SCAN+rVV10": 8.4, "rev-vdW-DF2": 8.7, "RPBE": 8.4}, "spread_in_decades": 0.3}]}, {"of": "Backwards from the path's end over the saddle.", "rates": [{"celsius": 100, "log10_per_second": {"r²SCAN+rVV10": -12.8, "rev-vdW-DF2": -10.3, "RPBE": -8.9}, "spread_in_decades": 2.5}, {"celsius": 200, "log10_per_second": {"r²SCAN+rVV10": -7.1, "rev-vdW-DF2": -5.1, "RPBE": -4.0}, "spread_in_decades": 2.0}, {"celsius": 300, "log10_per_second": {"r²SCAN+rVV10": -3.4, "rev-vdW-DF2": -1.7, "RPBE": -0.8}, "spread_in_decades": 1.7}, {"celsius": 400, "log10_per_second": {"r²SCAN+rVV10": -0.7, "rev-vdW-DF2": 0.6, "RPBE": 1.5}, "spread_in_decades": 1.3}]}]}, "notes": ["A separate search over sites and conformers found no product of this equation alone that lies more than 0.05 eV below this path's."], "states": {"about": "All of these are r²SCAN+rVV10's, unless a key names another method. An atom's number is its place in the cell, and a bonded neighbour is any atom within about 1.3 times the sum of the covalent radii, which at a saddle can be a mere contact. Energies count from the surface before the step, with any arriving gas far away. An imaginary wavenumber is from DFT's curvature along a direction that the optimiser's model gave, so its size is a lower limit. Stiff vibrations are the harmonic ones above 1300 cm⁻¹, of the atoms around the reacting bonds alone. Where a molecule has no bound empty level, its LUMO is a state of its box. A d band's centre is taken from 10 eV below the Fermi level to 5 eV above. The dipole is the whole cell's, and is positive where its positive end is on top.", "in_order": [{"state": "the surface before the step", "is": "a minimum", "bonded_neighbours_Å": {"Re49": "9 Re at 2.62 to 2.75", "Re53": "9 Re at 2.62 to 2.75"}, "bader_charges_e": {"Re49": -0.08, "Re53": -0.08}, "work_function_eV": 5.12, "d_band_centres_from_the_fermi_level_eV": {"Re49": -0.62, "Re53": -0.62}, "dipole_e_Å": 0.11}, {"state": "the arriving gas", "is": "a molecule of N₂H₄", "lengths_Å": {"H67–N65": 1.02}, "stiff_vibrations_per_cm": [1305, 1338, 1673, 1686, 3441, 3453, 3547, 3556], "bonded_neighbours_Å": {"N65": "H68 1.01, H67 1.02, N66 1.43", "H67": "N65 1.02"}, "bader_charges_e": {"N65": -0.69, "H67": 0.33}, "homo_lumo_gap_eV": {"r²SCAN+rVV10": 5.77}}, {"state": "the path's start", "is": "a minimum", "energy_eV": -1.74, "lengths_Å": {"H67–N65": 1.02, "H67–Re53": 3.46, "N65–Re49": 2.28}, "stiff_vibrations_per_cm": [1380, 1594, 1609, 3379, 3392, 3472, 3485], "bonded_neighbours_Å": {"Re49": "N65 2.28, 9 Re at 2.66 to 2.79", "Re53": "9 Re at 2.62 to 2.77", "N65": "H67 1.02, H68 1.02, N66 1.47, Re49 2.28", "H67": "N65 1.02"}, "bader_charges_e": {"Re49": 0.1, "Re53": -0.11, "N65": -0.76, "H67": 0.41, "sum over the atoms from the gas": 0.11}, "work_function_eV": 3.74, "dipole_e_Å": 0.91, "other_bonds_since_the_reactants": "Re50–N66 formed"}, {"state": "the saddle", "is": "a saddle", "energy_eV": -0.89, "lengths_Å": {"H67–N65": 1.45, "H67–Re53": 2.35, "N65–Re49": 2.16}, "imaginary_wavenumber_per_cm": 1326, "stiff_vibrations_per_cm": [1347, 1615, 3372, 3456, 3479], "bonded_neighbours_Å": {"Re49": "H67 1.97, N65 2.16, 9 Re at 2.65 to 2.85", "Re53": "9 Re at 2.62 to 2.79", "N65": "H68 1.01, N66 1.43, Re49 2.16", "H67": "Re49 1.97, Re54 2.07"}, "bader_charges_e": {"Re49": 0.23, "Re53": -0.05, "N65": -0.77, "H67": 0.01, "sum over the atoms from the gas": -0.34}, "work_function_eV": 4.1, "dipole_e_Å": 0.7, "other_bonds_since_the_reactants": "Re50–N66 and Re54–H67 formed"}, {"state": "the path's end", "is": "a minimum", "energy_eV": -2.94, "lengths_Å": {"H67–N65": 2.91, "H67–Re53": 1.95, "N65–Re49": 2.15}, "stiff_vibrations_per_cm": [1342, 1603, 3373, 3432, 3476], "bonded_neighbours_Å": {"Re49": "H67 1.92, N65 2.15, 9 Re at 2.67 to 2.87", "Re53": "H67 1.95, 9 Re at 2.62 to 2.81", "N65": "H68 1.02, N66 1.45, Re61 2.13, Re49 2.15", "H67": "Re49 1.92, Re53 1.95, Re54 1.97"}, "bader_charges_e": {"Re49": 0.26, "Re53": 0.02, "N65": -0.84, "H67": -0.4, "sum over the atoms from the gas": -0.82}, "work_function_eV": 4.11, "dipole_e_Å": 0.7, "other_bonds_since_the_reactants": "Re49–H67, Re50–N66, Re54–H67 and Re61–N65 formed"}]}, "structures": {"about": "Positions in Å of the reacting groups and the atoms that hold them, with the vacuum along +z. The slab is periodic in its plane, so two bonded atoms may be printed a cell apart. The minima and saddles are r²SCAN+rVV10's.", "the path's start": "Re49 1.37 0.80 12.69; Re50 0.01 3.17 12.68; Re53 4.14 0.80 12.60; Re54 2.80 3.20 12.57; Re61 -1.41 0.77 12.57; N65 1.12 1.41 14.87; N66 0.20 2.56 14.86; H67 2.03 1.74 15.17; H68 0.79 0.70 15.53; H69 0.50 3.26 15.54; H70 -0.72 2.22 15.13", "the saddle": "Re49 1.35 0.78 12.68; Re50 0.02 3.17 12.70; Re53 4.14 0.81 12.63; Re54 2.80 3.23 12.59; Re61 -1.41 0.78 12.58; N65 1.26 1.43 14.74; N66 0.40 2.56 14.85; H67 2.46 1.73 13.99; H68 1.45 0.97 15.62; H69 0.81 3.30 15.44; H70 -0.50 2.29 15.25", "the path's end": "Re49 1.37 0.73 12.73; Re50 0.00 3.24 12.66; Re53 4.14 0.78 12.62; Re54 2.77 3.23 12.61; Re61 -1.40 0.75 12.70; N65 -0.04 1.06 14.31; N66 -0.03 2.44 14.74; H67 2.75 1.60 13.72; H68 -0.06 0.42 15.11; H69 0.81 2.64 15.29; H70 -0.86 2.66 15.27"}, "run_times": ["search for the step's paths with the learned potential PET-MAD and D3(BJ) (70 atoms): 2,201 s on 16 vCPUs (AMD EPYC).", "first guesses at the step's saddles with the learned potential PET-MAD and D3(BJ) (70 atoms): 212 s on 16 vCPUs (AMD EPYC).", "searches for saddles and their ends with a learned potential, and not DFT, 3 runs (70 atoms): 6 to 49 s each on one shared H100.", "turning groups about their bonds, with no energies: 2 s on 4 vCPUs (AMD EPYC).", "relaxations with a learned potential, and not DFT, 2 runs (70 atoms): 14 to 21 s each on one shared H100.", "checks of the proposed structures with the learned potential PET-MAD and D3(BJ), 2 runs (70 atoms): 23 to 69 s each on 8 vCPUs (AMD EPYC, Intel Xeon).", "r²SCAN+rVV10 relaxation in our DFT code, with the learned potential PET-MAD choosing the steps, 8 runs (64 to 70 atoms): 110 to 171 s each on 16 vCPUs (AMD EPYC, Intel Xeon).", "r²SCAN+rVV10 single point in our DFT code, with a search for lower electronic states, 11 runs (64 to 70 atoms): 351 to 1,626 s each on 16 vCPUs (AMD EPYC, AMD EPYC 9755, Intel Xeon, Intel Xeon 6975P-C, Intel Xeon Platinum 8375C).", "r²SCAN+rVV10 relaxation of a molecule in our DFT code, with the learned potential PET-MAD choosing the steps (6 atoms): 12 s on 8 vCPUs (AMD EPYC).", "r²SCAN+rVV10 single point of a molecule in our DFT code, with a search for lower electronic states (6 atoms): 12 s on 8 vCPUs (AMD EPYC).", "r²SCAN+rVV10 search for saddles and their ends in our DFT code, with the learned potential PET-MAD choosing the steps (70 atoms): 1,706 s on 16 vCPUs (AMD EPYC).", "search for the lowest product with the learned potential PET-MAD and D3(BJ) (70 atoms): 329 s on 16 vCPUs (AMD EPYC).", "rev-vdW-DF2 single point of a molecule in our DFT code, with a search for lower electronic states (6 atoms): 9 s on 8 vCPUs (AMD EPYC).", "RPBE single point of a molecule in our DFT code, with a search for lower electronic states (6 atoms): 5 s on 8 vCPUs (AMD EPYC).", "rev-vdW-DF2 single point in our DFT code, with a search for lower electronic states (64 atoms): 697 s on 16 vCPUs (Intel Xeon).", "RPBE single point in our DFT code, with a search for lower electronic states (64 atoms): 315 s on 16 vCPUs (Intel Xeon).", "rev-vdW-DF2 single points on 3 structures in our DFT code, with a search for lower electronic states (70 atoms): 801 s on 16 vCPUs (AMD EPYC).", "RPBE single points on 3 structures in our DFT code, with a search for lower electronic states (70 atoms): 1,109 s on 16 vCPUs (AMD EPYC 9755).", "r²SCAN+rVV10 force constants by finite differences in our DFT code, 4 runs (64 to 70 atoms): 886 to 2,408 s each on 16 vCPUs (Intel Xeon).", "r²SCAN+rVV10 force constants by finite differences in our DFT code (6 atoms): 61 s on 8 vCPUs (AMD EPYC)."]}